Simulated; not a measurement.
{"formula": "Rb2UI5Cl", "space_group": "I4mm", "property": "altermagnetism and spin splitting", "method": {"name": "r²SCAN+U (U = 1 eV on uranium)", "program": "dft", "known_error": "Its classing of a given order agreed with a second analysis for all 137 antiferromagnets in our tests, so it is as sure as the calculated order and structure."}, "notes": ["These values belong to the calculated collinear order, which may well not be the real one, and another order would have others.", "In the calculated order, spins are opposed in half of the U–U pairs at 8.28 Å and in all at 8.46 Å. The real crystal's pattern can be another.", "The values leave out spin–orbit coupling.", "The remaining notes are on the crystal's structure and ground state.", "The moments on uranium are the spins alone, without the orbital moment, which opposes the spin and is usually as large or larger. The real moments on uranium, and their order, may be quite different, or they may vanish.", "In our tests on UO₂, CeO₂ and CeF₃, the gap in r²SCAN+U was about 1 to 3 eV too narrow (against the measured gaps in Chen and Kaltsoyannis, J. Phys. Chem. C 126, 11426, 2022; Lukens et al., Chemical Science, 2023; and Itoh et al., Journal of Luminescence, 2009).", "r²SCAN+U can choose the wrong magnetic order, or give one to a crystal that really has none."], "caution": "The crystal's structure or ground state is in some doubt; see the notes after the results.", "structure": {"cell": {"a": 8.456, "c": 11.446}, "sites": [["Rb", "4b", 0, 0.5, 0], ["U", "2a", 0, 0, 0.2456], ["I", "2a", 0, 0, 0.5093], ["I", "8c", 0.2522, 0.2522, 0.2528], ["Cl", "2a", 0, 0, 0.018]], "relaxed_in": "r²SCAN+U (U = 1 eV on uranium)", "starting_structure": "a calculated one from the Alexandria database"}, "values": {"is_altermagnet": false, "largest_spin_moment_within_a_sphere_μB": 1.91}, "ground_state": {"method": "r²SCAN+U", "program": "dft", "energy_above_hull_meV_per_atom": 32, "magnetic_order": "antiferromagnetic", "kind_of_order_is_decided_in_this_method": false}, "notes_on_the_results": {"notes": ["It isn't an altermagnet, since a translation takes one spin's atoms to the other's, which makes the two spins' bands the same at every k-point. None of the orders that were searched is one.", "The remaining notes are on the crystal's structure and ground state.", "The magnetic order is undecided, since the lowest states are too close to rank with confidence. The spins lie 8.3 Å or more apart and hardly couple, so they would be paramagnetic at all but the lowest temperatures."]}}